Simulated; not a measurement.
{"property": "binding of a point defect to a dislocation", "host": "GaAs", "host_structure": "zinc-blende", "dislocation": "90° Shockley partial", "burgers_vector": "1/6⟨112⟩, 2.31 Å long", "line": "⟨110⟩", "glide_plane": "{111}", "core": "As core", "form": "glide set, with the double-period reconstruction", "defect": "interstitial Cu", "series": ["Interstitials at the 90° Shockley partial (As core; double period) in GaAs, by defect", "Interstitial Cu at the dislocations of GaAs, by dislocation"], "definition": "The defect's energy in the perfect crystal less that at its best place found at the core, each over the same cell without it, so that a positive value means attraction. The defect is defined by the atoms added and removed, and may take any shape. The main value has the Fermi level at the middle of each method's own gap, and on each side the charge that HSE06 makes stable there, among those found. The cores' own bands keep their filling.", "cell": "A periodic cell of 576 atoms, 16.0 Å long along the line, has two straight dislocations of opposite sign, joined by a ribbon of intrinsic stacking fault. Each lies 20 Å from the nearest other, and the cell was strained to cancel its mean stress, except along the line. The two cores are chemically unlike, and can carry opposite charges, which shifts each one's electrostatic potential. One dislocation takes the defect.", "method": "Plane-wave PAW DFT in our DFT code, at 0 K, with no vibrations or spin–orbit coupling. Every run has a cutoff of 330 eV (the middle of its fade, and below the program's default for many elements), with our DFT code's larger frozen core for As, and Gaussian smearing of 0.01 eV. r²SCAN relaxed the structures, at its own lattice. The values in HSE06 and a dielectric-dependent r²SCAN hybrid (8.6% exact exchange, which is 1/ε∞ in r²SCAN) are single points on those. Each supercell's energy follows our DFT code's search for lower electronic states, magnetic ones included. The reference is a perfect supercell of 576 atoms with the same length along the line. Forces are under 0.02 eV/Å, at the k-point (¼, ¼, ¼). Charged cells have Kumagai and Oba's correction, with r²SCAN's static permittivity (a mean of 13.7), and the two cells are aligned by the potential at the atoms farthest from the cores. A charge counts only where our own test finds its carriers bound to the defect, and not spread through the cell or along a core. A carrier that only a hybrid's own relaxation would trap is missed.", "search": "At the core the learned potential PET-MAD made 96 relaxations, from unlike hollows and other places and from random leaps. At each charge of the main search another learned potential relaxed 76 starts. In 192 more in all, the interstitial had changed places with a near atom. DFT relaxed 45 structures: the lowest of those, and at other charges its own lowest and some with a bond opened, and some for their likeness to the crystal's best, and some from forms that were found for like defects or in other cells. The perfect crystal was searched likewise, with 13 in DFT.", "known_errors": "This kind of calculation missed its small check against measurements. In Si, r²SCAN binds neutral O 44% and neutral B 90% more strongly than measured, and neutral Au 53% more weakly, though measurements average over sites. A weaker check of sites, mostly against images of nitride alloys, passed with 9 of 10: in eight cases in GaN, AlN and diamond (four from one experiment) r²SCAN puts the solute on the observed side of the core, as its size alone would, and in GaN it picks the dislocation that gathers more Al, but not the one that gathers more Mg. Binding energies in other hosts, and the charge levels, are unchecked. In 15 repeats, a cell with 1.8 times the atoms changed r²SCAN's binding by 0.025 eV (3%) on average, and by up to 0.08 eV (20%) for a charged dopant in GaAs. In 5, a longer line changed it by 0.016 eV (1%) on average. In 29 random cases, two searches from different seeds, one twice as wide and neither with exchanges of atoms, gave main values within 0.05 eV in 25. For a vacancy and an interstitial in SiC they differed by 0.6 and 0.7 eV (19 and 66%). In 6 cases the energy at some charge differed by over 0.1 eV, so the other charges and the levels are less sure. On 67 bindings in 14 semiconductors, r²SCAN in VASP differed by 0.024 eV (2%) on average, and at most by 0.18 eV (43%), for Cu in InP. That leaves out five in which VASP ended in another spin state, and those in which it gave no value. In 58 tests of r²SCAN, PBEsol and RPBE on small cells, these settings gave forces within 0.5% of those at 600 eV with the default cores.", "doubts": ["A charged defect's binding here includes the electrostatic potential of a charged line, which depends on the distance to the other core, and in a real crystal on its screening.", "Some of these results are doubtful; see the notes after them."], "charge": {"at_the_core": -1, "in_the_perfect_crystal": 1}, "binding_energy_eV": {"r²SCAN": 1.17, "HSE06": 0.94, "dielectric-dependent r²SCAN hybrid": 1.18}, "agreement": "All find attraction. They span 0.24 eV, or 22% of their mean size.", "by_charge": {"+3": {"r²SCAN at the core": "leaves holes in a band", "r²SCAN in the perfect crystal": "leaves holes in a band"}, "+1": {"r²SCAN at the core": "3 As + 2 Ga at 2.36–2.56 Å, 0.0 μB", "r²SCAN in the perfect crystal": "4 As + 6 Ga at 2.49–2.91 Å, 0.0 μB", "binding_eV": {"r²SCAN": 0.21, "HSE06": 0.08}}, "0": {"r²SCAN at the core": "3 As + 2 Ga at 2.40–2.79 Å, 1.0 μB, and metastable, as freeing carriers to a band gains 0.48 eV", "r²SCAN in the perfect crystal": "4 Ga + 3 As at 2.46–2.84 Å, 1.0 μB, and metastable, as freeing carriers to a band gains 0.54 eV"}, "−1": {"r²SCAN at the core": "3 As + 2 Ga at 2.34–2.61 Å, 0.0 μB", "r²SCAN in the perfect crystal": "4 As + 1 Ga at 2.28–2.52 Å, 0.0 μB, and metastable, as freeing carriers to a band gains 0.47 eV"}, "−2": {"r²SCAN at the core": "3 As + 1 Ga at 2.27–2.38 Å, 1.0 μB", "r²SCAN in the perfect crystal": "not calculated"}, "−3": {"r²SCAN at the core": "3 As + 1 Ga at 2.31–2.41 Å, 0.0 μB", "r²SCAN in the perfect crystal": "leaves electrons in a band"}}, "charge_levels": {"about": "Transitions between the charges that count, in eV above the perfect crystal's valence edge, so with no shallow, hydrogen-like ones. HSE06 has only the charges that r²SCAN makes stable, or nearly so, in or near its gap, at the core or in the crystal. The core's are given only within the window in which the clean core stays neutral, as judged by the clean array's bands and by opening a bond to trap two carriers. Here it's narrowed by a deeper trap, which separate runs found by relaxing a guest's charged form without the guest.", "r²SCAN": {"crystal's_gap": 0.96, "in_the_perfect_crystal": "none found", "window": [0.2, 0.51], "at_the_core": {"−1/−3": 0.47}, "binding_eV_with_the_Fermi_level_at_the_window's_ends": [0.61, 1.31]}, "HSE06": {"crystal's_gap": 1.36, "in_the_perfect_crystal": "none found", "window": [0.25, 0.78], "at_the_core": {"−1/−3": 0.73}, "binding_eV_with_the_Fermi_level_at_the_window's_ends": [0.08, 1.24]}}, "by_place": {"about": "r²SCAN's binding at each unlike place that it relaxed, with the charge +1 there and in the perfect crystal. It leaves out 3 where the defect didn't hold that charge or the other dislocation changed, which may be lower.", "columns": ["x from the core's middle (Å)", "y", "the clean site's volume (% over the crystal's)", "nearest atoms", "binding (eV)"], "rows": [[2.4, 1.6, 5.1, "3 As + 2 Ga at 2.36–2.56 Å", 0.21], [-0.2, 1.7, 4.5, "3 Ga + 3 As at 2.38–2.93 Å", 0.16], [-1.9, 1.5, 5.1, "3 As + 2 Ga at 2.37–2.73 Å", 0.11], [-0.8, 5.0, 4.3, "3 As + 3 Ga at 2.41–2.57 Å", 0.01], [-0.9, -4.7, -3.3, "4 As + 5 Ga at 2.42–3.00 Å", -0.1]]}, "structures_in_r²SCAN": {"about": "Of the main states. Atoms are given in Å from the guest, with z along the line, and at the core y normal to {111}. The crystal's nearest neighbours are 2.45 Å apart. An interstitial's clean site is the six nearest atoms of the clean cell. A Löwdin charge depends on its basis, and suits only a comparison of the two places.", "clean_core": {"period_ang": 8.02, "in_8.02_ang_of_line": {"rings_of_3_4_5_or_7_atoms": {"5": 4, "7": 8}, "atoms_without_their_four_usual_neighbours": {"As bonded to 1 As and 3 Ga": 4}}, "shortest_and_longest_bonds_ang": {"Ga–As": [2.39, 2.58], "As–As": [2.51, 2.51]}, "least_and_greatest_bond_angle_deg": [94, 133]}, "at_the_core": {"ang_from_the_core's_middle": 2.0, "side": "away from the extra half-plane (stretched)", "clean_site's_Voronoi_volume_percent_over_the_crystal's": 4.3, "electron's_potential_energy_at_the_clean_site_over_the_far_atoms'_eV": -0.48, "nearest_atoms": "3 As + 2 Ga at 2.34–2.61 Å", "host_atoms_that_moved_over_0.3_bonds": 4, "Lowdin_charge_e": 0.78, "moment_added_to_the_cell_muB": 0.0, "charge_correction_eV": 0.06, "atoms": ["Cu 0.00 0.00 0.00", "As 1.78 -1.48 0.31", "As -1.65 1.68 0.41", "As -1.07 -1.56 -1.50", "Ga -2.34 -0.80 0.52", "Ga 1.00 2.38 0.40", "As 2.20 1.70 -1.70", "Ga 2.87 -0.71 -1.74", "Ga 2.85 -0.64 2.29", "As 2.28 1.78 2.43", "As -2.07 -1.67 2.96", "Ga -2.19 -0.66 -3.42", "Ga -2.80 2.60 -1.60", "As -1.63 1.76 -3.57", "Ga 1.90 -3.92 0.40"]}, "in_the_perfect_crystal": {"nearest_atoms": "4 As + 6 Ga at 2.49–2.91 Å", "host_atoms_that_moved_over_0.3_bonds": 0, "Lowdin_charge_e": 0.84, "moment_added_to_the_cell_muB": 0.0, "charge_correction_eV": 0.05, "atoms": ["Cu 0.00 0.00 0.00", "As -0.02 -2.49 0.00", "As 2.35 0.85 0.00", "As -1.20 0.85 -2.04", "As -1.20 0.85 2.04", "Ga 2.33 -1.65 0.00", "Ga -1.20 -1.65 -2.03", "Ga 1.16 1.68 -2.03", "Ga -1.19 -1.65 2.04", "Ga 1.16 1.68 2.04", "Ga -2.37 1.68 0.00"]}}, "notes_on_the_results": {"doubts": ["Atoms over two bonds from the defect moved by up to 1.3 Å, so the core has shifted or been rebuilt, and the value holds for one defect in each 16 Å of line."]}, "run_times": ["r²SCAN relaxation of the host alone in the dipole's cell, with a search for lower electronic states, in our DFT code (576 atoms): 49 s on one H100.", "a search of a defect's sites and shapes, with the learned potential PET-MAD, 2 runs (576 atoms): 337 to 733 s each on 16 vCPUs (AMD EPYC).", "r²SCAN relaxation of the defect in the dipole's cell, with a search for lower electronic states, in our DFT code, 23 runs (577 atoms): 64 to 108 s each on one H100.", "r²SCAN relaxation of the defect in the dipole's cell, with a search for lower electronic states, in our DFT code, 22 runs (577 atoms): 59 to 259 s each on one H200.", "relaxations with a learned potential, and not DFT, 16 runs (577 atoms): 7 to 32 s each on one shared H100.", "r²SCAN relaxation of the host after the guest has left, in the dipole's cell, with a search for lower electronic states, in our DFT code, 6 runs (576 atoms): 58 to 85 s each on one H100.", "HSE06 single point of the defect in the dipole's cell, with a search for lower electronic states, in our DFT code, 4 runs (577 atoms): 121 to 129 s each on one H100.", "HSE06 single point of the host alone in the dipole's cell, with a search for lower electronic states, in our DFT code (576 atoms): 87 s on one H200.", "r²SCAN relaxation of carriers that the clean core traps, in the dipole's cell, with a search for lower electronic states, in our DFT code, 2 runs (576 atoms): 57 to 72 s each on one H200.", "HSE06 single point of carriers that the clean core traps, in the dipole's cell, with a search for lower electronic states, in our DFT code (576 atoms): 92 s on one H200.", "dielectric-dependent r²SCAN hybrid single point of the defect in the dipole's cell, with a search for lower electronic states, in our DFT code (577 atoms): 143 s on one H100.", "dielectric-dependent r²SCAN hybrid single point of the host alone in the dipole's cell, with a search for lower electronic states, in our DFT code (576 atoms): 120 s on one H200.", "r²SCAN relaxation of the host alone in the perfect supercell, with a search for lower electronic states, in our DFT code (576 atoms): 41 s on one H100.", "r²SCAN relaxation of the defect in the perfect supercell, with a search for lower electronic states, in our DFT code, 11 runs (577 atoms): 60 to 178 s each on one H200.", "r²SCAN relaxation of the defect in the perfect supercell, with a search for lower electronic states, in our DFT code, 2 runs (577 atoms): 126 to 195 s each on one H100.", "HSE06 single point of the defect in the perfect supercell, with a search for lower electronic states, in our DFT code (577 atoms): 119 s on one H100.", "HSE06 single point of the host alone in the perfect supercell, with a search for lower electronic states, in our DFT code (576 atoms): 87 s on one H200.", "HSE06 single point of the defect in the perfect supercell, with a search for lower electronic states, in our DFT code (577 atoms): 113 s on one H200.", "dielectric-dependent r²SCAN hybrid single point of the defect in the perfect supercell, with a search for lower electronic states, in our DFT code (577 atoms): 131 s on one H200.", "dielectric-dependent r²SCAN hybrid single point of the host alone in the perfect supercell, with a search for lower electronic states, in our DFT code (576 atoms): 114 s on one H200."]}